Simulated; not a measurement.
{"reaction": "NbI → Nb + I", "what": "Loss of I from niobium monoiodide as a radical, in the gas", "about": "Each species is calculated as one uncharged molecule in vacuum, in its lowest form found, whatever its form in a real solid, liquid or vapour. Molecules are chosen to fill series, and some have never been made.", "series": ["Loss of I from MI as a radical, in the gas", "Loss of X from NbX as a radical, in the gas", "Loss of I from NbIₙ as a radical, in the gas"], "method": {"program": "The DFT code, in Gaussian basis sets, with all electrons and scalar relativity (X2C).", "structures": "Shapes, conformers and spins were searched with the learned potential OrbMol-v2. The lowest few of each spin were then relaxed in PBE0-D3(BJ), which also gave the harmonic vibrations. That used x2c-TZVPPall on C and H, and the energies' basis on other atoms.", "energies": "Single points on those structures, each with a search for lower electronic states, in x2c-TZVPPall (quadruple zeta from K on) with added diffuse functions, and with no counterpoise correction. Open shells are unrestricted, and so is a singlet where that lowers it. Each species has the spin that is lowest in ωB97M-V, which is the main method. ωB97M(2) is a double hybrid. Its second-order term can fail badly for a partly filled d shell, above all in the first row.", "CCSD(T)": "On restricted Hartree–Fock orbitals, in x2c-TZVPPall, plus MP2's change on going to x2c-QZVPPall with added diffuse functions. Hf to Hg instead have cc-pwCVTZ-PP and cc-pwCVQZ-PP, with core potentials. The valence is correlated, with any shells just under it, and the rest is frozen. It isn't extrapolated to a complete basis.", "thermal_terms": "An ideal gas at 1 bar, of rigid rotors with PBE0-D3(BJ)'s unscaled harmonic vibrations. The entropy of modes under about 100 cm⁻¹ is damped by Grimme's formula. Only one conformer counts, so entropies and free energies of floppy molecules are rough. All the methods share these terms, and the spin–orbit shift.", "charges_and_bond_orders": "Intrinsic charges and spin populations come from the DFT code's own form of intrinsic atomic orbitals, and bond orders are Wiberg–Mayer indices in similar orbitals.", "spin_orbit_coupling": "Only degenerate radicals' first-order lowering is counted, from their PBE0 orbitals, or for a free atom from the DFT code's built-in PBE atom."}, "check_against_measurements": "This reaction counts as unchecked, as the check had too few cases like it. On 30 measured transition metals' bond enthalpies (nearly all to F, Cl or methyl, and none of them to Zr or Hf), ωB97M-V is off by a mean of 18 kJ/mol (4.8%), and passes the marks that were set beforehand.", "check_of_the_search": "Of 139 random reactions that were searched again, with 2.5 times the effort and other random starts, 0 of 263 species and 2 of 32 saddles came out over 4 kJ/mol lower. The largest fall in a barrier was 41 kJ/mol (13%). The reaction enthalpies moved by a mean of 0.1 kJ/mol (0.04%). That leaves out 1 whose repeat hadn't ended.", "doubts": ["Nb has a degenerate ground state, whose spin–orbit lowering (about 8 kJ/mol to first order) is treated only roughly, and may be missed in part or wholly. Every method shares that error."], "products_less_reactants": {"enthalpy_at_298_K_kJ_per_mol": {"ωB97M-V": 291.3, "PBE0-D3(BJ)": 298.1, "r²SCAN-D4": 297.6, "ωB97M(2)": 308.0, "CCSD(T)": 304.2}, "agreement": "The 5 values agree on its sign. They span 17 kJ/mol, or 6% of ωB97M-V's.", "its_parts_kJ_per_mol": {"ωB97M-V electronic energy": 324.1, "spin–orbit shift": -34.4, "PBE0-D3(BJ) zero-point energy": -1.3, "heating to 298 K": 3.0}, "PBE0-D3(BJ)_entropy_at_298_K_J_per_mol_K": 90, "ωB97M-V_Gibbs_energy_at_1_bar_kJ_per_mol": {"298 K": 264, "500 K": 246, "700 K": 227}, "D3(BJ)_dispersion's_part_of_PBE0's_value_kJ_per_mol": 5.9}, "the_broken_bond_in_PBE0-D3(BJ)": {"ligand": "I", "distances_Å": {"Nb–I": 2.643}, "bond_order": 1.12, "relaxed_force_constant_N_per_m": 157, "ligand's_intrinsic_charge_e": -0.34, "ligand's_Bader_charge_e": -0.55, "electronic_energy_to_part_the_unrelaxed_fragments_kJ_per_mol": 330, "their_relaxation_afterwards_kJ_per_mol": {"the rest": 0, "the ligand": 0}}, "ceilings_on_the_rate": {"method": "A rough ceiling, as no path was searched: the equilibrium constant, times the rate at which the two products would rejoin if every collision of hard spheres 5 Å across did so, and at most kT/h. A barrier to rejoining, a change of spin or the need to line up makes the real rate lower, perhaps by powers of ten. It's the forward rate alone, in the high-pressure limit, so a small molecule at a reactor's pressure can be far slower, and a surface far faster. The rates aren't checked against measurements, and an error of 10 kJ/mol changes one 8-fold at 300 °C. The methods share their entropies, whose error can be tenfold too, and isn't in the spread.", "200 °C": {"log10_of_the_rate_per_s": {"ωB97M-V": -17.7, "PBE0-D3(BJ)": -18.4, "r²SCAN-D4": -18.4, "ωB97M(2)": -19.5, "CCSD(T)": -19.1}, "spread_across_methods_in_powers_of_ten": 1.8, "in_ωB97M-V": {"set_by": "the products' parting", "ΔH_kJ_per_mol": 292, "log10_of_the_prefactor_of_exp(−ΔH/RT)_per_s": 14.6}}, "300 °C": {"log10_of_the_rate_per_s": {"ωB97M-V": -12.1, "PBE0-D3(BJ)": -12.7, "r²SCAN-D4": -12.7, "ωB97M(2)": -13.6, "CCSD(T)": -13.3}, "spread_across_methods_in_powers_of_ten": 1.5, "in_ωB97M-V": {"set_by": "the products' parting", "ΔH_kJ_per_mol": 293, "log10_of_the_prefactor_of_exp(−ΔH/RT)_per_s": 14.6}}, "400 °C": {"log10_of_the_rate_per_s": {"ωB97M-V": -8.2, "PBE0-D3(BJ)": -8.7, "r²SCAN-D4": -8.7, "ωB97M(2)": -9.5, "CCSD(T)": -9.2}, "spread_across_methods_in_powers_of_ten": 1.3, "in_ωB97M-V": {"set_by": "the products' parting", "ΔH_kJ_per_mol": 294, "log10_of_the_prefactor_of_exp(−ΔH/RT)_per_s": 14.6}}}, "species": [{"species": "NbI", "name": "niobium monoiodide", "formula": "INb", "spin": "quintet", "⟨S²⟩_in_ωB97M-V": 6.011, "spins_tried": ["singlet", "triplet", "quintet"], "electronic_energies_of_other_low_spins_over_this_one_kJ_per_mol": {"broken-symmetry triplet (a mixture of spins, with ⟨S²⟩ = 2.73 in ωB97M-V)": {"ωB97M-V": 57.8, "PBE0-D3(BJ)": 67.5, "r²SCAN-D4": 62.4, "ωB97M(2)": 63.4}}, "starts_relaxed": {"by the learned potential": 26, "by DFT, until clearly higher": 3}, "in_PBE0-D3(BJ)": {"bonds_to_the_centre": [{"ligand": "I", "count": 1, "distances_Å": {"Nb–I": 2.643}, "bond_order": 1.12, "relaxed_force_constant_N_per_m": 157, "ligand's_intrinsic_charge_e": -0.34}], "centre's_charge_e": {"intrinsic": 0.34, "Bader": 0.55}, "centre's_intrinsic_spin_population": 4.06, "dipole_moment_D": 4.11, "highest_filled_level_eV": -5.37, "orbital_gap_eV": 2.64, "zero_point_energy_kJ_per_mol": 1.3, "entropy_at_298_K_J_per_mol_K": 277, "strongest_harmonic_infrared_bands_[cm⁻¹,km/mol]": [[223, 16]], "atoms_Å": "Nb 0.000 0.000 0.000; I -2.589 0.091 -0.528"}}, {"species": "Nb", "name": "niobium atom", "formula": "Nb", "spin": "sextet", "⟨S²⟩_in_ωB97M-V": 8.752, "spins_tried": ["doublet", "quartet", "sextet"], "electronic_energies_of_other_low_spins_over_this_one_kJ_per_mol": {"quartet": {"ωB97M-V": 32.9, "PBE0-D3(BJ)": 68.6, "r²SCAN-D4": 65.6, "ωB97M(2)": 29.9}}, "in_PBE0-D3(BJ)": {"centre's_intrinsic_spin_population": 5.0, "dipole_moment_D": 0.0, "highest_filled_level_eV": -4.63, "orbital_gap_eV": 2.7, "zero_point_energy_kJ_per_mol": 0.0, "entropy_at_298_K_J_per_mol_K": 186, "atoms_Å": "Nb 0.000 0.000 0.000"}}, {"species": "I", "name": "iodine atom", "formula": "I", "smiles": "[I]", "spin": "doublet", "⟨S²⟩_in_ωB97M-V": 0.753}], "run_times": ["search over shapes, conformers and spins, with the learned potential OrbMol-v2 (2 atoms): 11 s on 4 vCPUs (AMD EPYC).", "PBE0-D3(BJ) relaxations and vibrations, in the DFT code, 3 runs (1 to 2 atoms): 6 to 602 s each on 4 vCPUs (AMD EPYC).", "single points in four functionals, with PBE0's charges and bond orders, in the DFT code, 5 runs (1 to 2 atoms): 7 to 365 s each on 4 vCPUs (AMD EPYC).", "PBE0 single points without and with spin–orbit coupling, in the DFT code, 3 runs (1 to 2 atoms): 4 to 45 s each on 4 vCPUs (AMD EPYC).", "CCSD(T) in a triple-zeta basis, and MP2 in a quadruple-zeta one, in the DFT code (2 atoms): 130 s on 8 vCPUs (AMD EPYC).", "CCSD(T) in a triple-zeta basis, and MP2 in a quadruple-zeta one, in the DFT code, 2 runs (1 atoms): 5 to 34 s each on 4 vCPUs (AMD EPYC).", "PBE0-D3(BJ) single points of the two unrelaxed fragments, in the DFT code (1 atoms): 15 s on 4 vCPUs (AMD EPYC)."]}